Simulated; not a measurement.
{"property": "formation energy and charge levels of a defect in a 2D semiconductor or insulator", "host": "monolayer HfSe₂ (1T)", "formula": "HfSe2", "defect": "Ta on a site of Hf beside a vacancy on a site of Se", "symbol": "Ta_Hf–v_Se", "series": ["Atoms on a site of Hf, beside a vacancy on a site of Se, in monolayer HfSe₂, with what is put in changing", "Monolayers with Ta on the site of a cation beside a vacancy on the site of an anion, with the host changing"], "method": "Plane-wave PAW DFT in our DFT code, on a free-standing monolayer that repeats only in its plane, with no symmetry and no vibrations. r²SCAN+rVV10 made 69 rough relaxations in a cell of 36 sites at one k-point, from different sites, remade bonds, random moves and net spins, and from the lowest neutral shapes among 120 relaxations in a learned potential. The search had no starts from the learned potential PET-MAD. In 3,051 other cases its starts gave a neutral form over 0.1 eV (4% of a typical gap) below the other first starts' in 1.0%, and such a form of another defect in 2.4%. That test covered only neutral states. r²SCAN+rVV10 relaxed the lowest few at each charge in the main cell of 108 sites at Γ, and HSE06, which has no dispersion here, relaxed the lowest few of those, and each charge's shape at the next. r²SCAN+rVV10 also tried HSE06's lowest. rev-vdW-DF2 relaxed only r²SCAN+rVV10's lowest, or failing that HSE06's. Each of these three functionals has its own lattice, which is held. Forces were brought under 0.025 eV/Å. The charges from −2 to +2 were tried. The screened hybrid is a single point on HSE06's structure. It is r²SCAN with a share of exact exchange that follows the sheet's calculated screening, from 8% at short range to 100% at long range. Spin–orbit coupling is only in the values that name it, which are single points with any moment along the normal. Each listed charge's lowest state in the main cell was tested by our DFT code's search for lower electronic states. A charged cell is corrected to a lone defect by our own form of the dielectric-slab correction (after Komsa and others, Phys. Rev. X 4, 031044), with r²SCAN+rVV10's static polarisabilities and the far atoms' potentials.", "lab_check_and_known_error": "This kind missed its lab check for levels, sites and ionisation energies, and passed it for the type of doping. The levels were measured by tunnelling in Mo and W dichalcogenides on substrates, while these sheets are free, and are themselves uncertain by 0.1 to 0.35 eV. With spin–orbit shifts added, HSE06's one-electron levels missed 21 measured depths by 0.30 eV on average (14% of the gap, against a mark of 10%), mostly by being shallower, and ordered 87% of clearly different pairs rightly. Its charge transition levels missed 12 by 0.29 eV (15%), the screened hybrid's by 0.27 (14%), and both ordered only 55% rightly. HSE06 had the measured type of doping in 24 of 26 cases, and the site, shape or spin in 10 of 14, some of them measured on thicker crystals, and two hosts' ionisation energies missed by 3% on average. Before doubtful measurements were set aside those were 25 of 29, 10 of 15 and, for three hosts, 6%. No formation energy was checked against a measurement. In r²SCAN+rVV10, and mostly in Mo and W dichalcogenides, a cell about twice as large moved formation energies and levels by 0.02 eV on average (under 1% of the mean energy or gap), though a shallow carrier's can move by 0.2. In that functional VASP repeated 49 formation energies to 0.02 eV on average (0.7% of their mean size), and 99 levels to under 0.01 eV (0.3% of the gap). In 59 cases from across this kind, a search with three times the starts found an HSE06 state that was over 0.1 eV lower (4% of a typical gap) at 10 of 195 charges, by up to 0.85 eV, though at none in a Mo or W dichalcogenide.", "definitions": "A defect counts as named while its guests stay near their sites and no other atom leaves its own by most of a bond. Other defects of the same atoms, such as swaps, weren't searched in full. Charge transition levels are thermodynamic, between the lowest shapes and spins found at each charge, and include the weakly screened energy of charging a sheet in vacuum. Of the band gaps, only the screened hybrid's and G₀W₀'s have that energy too, so a level just beyond another method's edge (a negative depth) can be inside a free sheet's gap. The screened hybrid's depths can be a few tenths of an eV too large, as its gap is mostly wider than G₀W₀'s and lacks spin–orbit coupling. A substrate or a dielectric would narrow the gap, and make donors and acceptors shallower. A carrier spreads over the cell if its mean weight on the outer half of the atoms is over 60% of that on all. A charge that is only such a carrier isn't counted, and a method that doesn't hold a charge has no value for its levels. A defect that is positive at mid-gap acts as a donor, and one that is negative as an acceptor, while a neutral one may still be a deep trap. There two charges are given where a level lies within 0.1 eV, and a neutral defect's spread carrier counts as given up. The screening length is 2π times the in-plane polarisability. One-electron levels are Kohn–Sham eigenvalues above that method's valence band, aligned by the far atoms with no charge correction. They're among the ten bands on either side of the last filled one, less those that spread over the cell. Without spin or spin–orbit coupling each holds two electrons. HSE06's solid reservoirs have r²SCAN+rVV10's cells, which are scaled to its own minimum unless they hold layers, chains or molecules. In a limit that is rich in one of the host's elements, the monolayer sets the other's, and no further compound is considered. A method in which the monolayer is unstable against its elements has no such limits. Heights count from the bent sheet, and nearest atoms are in Å from the defect's middle, with z along the normal. Moments are Hirshfeld's. A small v is a vacancy.", "notes": ["Ta_Hf–v_Se(-1) is counted, in r²SCAN+rVV10 and the runs that start from it, with another shape. There: One Ta lies 0.25 Å along the normal and 0.45 Å sideways from a site of Hf, with 5 Se at 2.40, 2.56 (×2), 2.58 and 2.61 Å and 4 Hf at 3.44, 3.49, 3.68 and 3.76 Å. A site of Se is empty, and around it Hf–Hf is 4.28 Å, against 3.75 Å in the perfect sheet. The two sites are 2.67 Å apart.", "In r²SCAN+rVV10 the level to the charge -2 lies well inside the conduction band, and isn't listed.", "The charge +3 wasn't tried, and may be stable too.", "In the screened hybrid the charge -1 is stable over less than 0.15 eV, which is within the method's error."], "host_values": {"lattice_constants_Å": {"HSE06": [3.771], "r²SCAN+rVV10": [3.755], "rev-vdW-DF2": [3.75]}, "bonds_in_HSE06_Å": {"Hf–Se": [2.68]}, "band_gap_eV": {"HSE06": 1.36, "screened hybrid": 2.06, "r²SCAN+rVV10": 0.95, "rev-vdW-DF2": 0.57, "r²SCAN+rVV10 with spin–orbit coupling": 0.78, "G₀W₀ from r²SCAN, on HSE06's structure": 2.03}, "valence_band_from_the_vacuum_eV": {"HSE06": -6.14, "screened hybrid": -6.49, "r²SCAN+rVV10": -5.9, "rev-vdW-DF2": -5.69, "r²SCAN+rVV10 with spin–orbit coupling": -5.71}, "static_screening_length_in_r²SCAN+rVV10_Å": 133.8, "formation_energy_eV_per_formula_unit": {"HSE06": -4.65, "r²SCAN+rVV10": -4.4, "rev-vdW-DF2": -3.82}}, "formation_energy_when_neutral_eV": {"caution": "Some of these results are doubtful; see the notes after them.", "from bcc Ta, hcp Hf and solid Se (P3_121)": {"HSE06": 5.46, "r²SCAN+rVV10": 5.57, "rev-vdW-DF2": 4.69}, "on the two limits": "They are lower bounds, since a guest's own compounds with the host's elements may form first, which can raise them by several eV.", "Hf-rich, with Ta from bcc Ta": {"HSE06": 3.14, "r²SCAN+rVV10": 3.37, "rev-vdW-DF2": 2.78}, "Se-rich, with Ta from bcc Ta": {"HSE06": 0.81, "r²SCAN+rVV10": 1.17, "rev-vdW-DF2": 0.86}, "notes_on_the_results": {"caution": ["The defect overlaps its images, so this value depends on the cell's size. In r²SCAN+rVV10 it moves by +0.29 eV from Γ to the zone's boundary. In rev-vdW-DF2 a carrier spreads over the cell, unlike in HSE06."]}}, "energy_to_part_it_into_its_two_neutral_defects_eV": {"HSE06": 0.42, "r²SCAN+rVV10": 0.24, "rev-vdW-DF2": 0.14}, "charge_with_the_Fermi_level_at_mid_gap": {"HSE06": "+2 or +1", "screened hybrid": "+2 or +1", "r²SCAN+rVV10": "+1", "rev-vdW-DF2": "+1"}, "charges_stable_within_the_gap": {"HSE06": [2, 1, 0], "screened hybrid": [2, 1, 0, -1]}, "charge_transition_levels": [{"transition": "(+2/+1)", "caution": "Some of these results are doubtful; see the notes after them.", "from_the_vacuum_eV": {"HSE06": -5.53, "screened hybrid": -5.55, "r²SCAN+rVV10": -5.56, "rev-vdW-DF2": -5.63, "r²SCAN+rVV10 with spin–orbit coupling": -5.54}, "above_the_valence_band_eV": {"HSE06": 0.6, "screened hybrid": 0.94, "r²SCAN+rVV10": 0.34, "rev-vdW-DF2": 0.06, "r²SCAN+rVV10 with spin–orbit coupling": 0.17}, "below_the_conduction_band_eV": {"HSE06": 0.76, "screened hybrid": 1.11, "r²SCAN+rVV10": 0.61, "rev-vdW-DF2": 0.51, "r²SCAN+rVV10 with spin–orbit coupling": 0.61}, "notes_on_the_results": {"caution": ["In rev-vdW-DF2 a carrier spreads over the cell, unlike in HSE06."]}}, {"transition": "(+1/0)", "caution": "Some of these results are doubtful; see the notes after them.", "from_the_vacuum_eV": {"HSE06": -5.14, "screened hybrid": -5.18, "r²SCAN+rVV10": -5.2, "rev-vdW-DF2": -5.31, "r²SCAN+rVV10 with spin–orbit coupling": -5.18}, "above_the_valence_band_eV": {"HSE06": 0.99, "screened hybrid": 1.32, "r²SCAN+rVV10": 0.7, "rev-vdW-DF2": 0.38, "r²SCAN+rVV10 with spin–orbit coupling": 0.53}, "below_the_conduction_band_eV": {"HSE06": 0.37, "screened hybrid": 0.74, "r²SCAN+rVV10": 0.25, "rev-vdW-DF2": 0.19, "r²SCAN+rVV10 with spin–orbit coupling": 0.25}, "notes_on_the_results": {"caution": ["In rev-vdW-DF2 a carrier spreads over the cell, unlike in HSE06."]}}, {"transition": "(0/-1)", "caution": "Some of these results are doubtful; see the notes after them.", "from_the_vacuum_eV": {"HSE06": -4.49, "screened hybrid": -4.5, "r²SCAN+rVV10": -4.72, "r²SCAN+rVV10 with spin–orbit coupling": -4.71}, "above_the_valence_band_eV": {"HSE06": 1.65, "screened hybrid": 1.99, "r²SCAN+rVV10": 1.18, "r²SCAN+rVV10 with spin–orbit coupling": 1.01}, "below_the_conduction_band_eV": {"HSE06": -0.29, "screened hybrid": 0.06, "r²SCAN+rVV10": -0.23, "r²SCAN+rVV10 with spin–orbit coupling": -0.22}, "notes_on_the_results": {"caution": ["The defect overlaps its images, so this value depends on the cell's size. In r²SCAN+rVV10 it moves by +0.20 eV from Γ to the zone's boundary. At the charge -1, r²SCAN+rVV10 has another shape or spin than HSE06, and rev-vdW-DF2 starts from that. At the charge -1 the carrier is lower when spread over the cell in HSE06 and r²SCAN+rVV10, where a higher state that holds it is counted."]}}], "agreement_of_the_methods": "HSE06, r²SCAN+rVV10 and rev-vdW-DF2 agree on the sign of the formation energy from the elements, and span 0.88 eV, or 16% of the largest. HSE06, screened hybrid, r²SCAN+rVV10 and rev-vdW-DF2 agree on its charge at mid-gap, though a level lies close to there. From the vacuum, the 4 functionals' (+2/+1) levels span 0.10 eV, or 7% of HSE06's gap. From the vacuum, the 4 functionals' (+1/0) levels span 0.17 eV, or 12% of HSE06's gap. From the vacuum, the 3 functionals' (0/-1) levels span 0.23 eV, or 17% of HSE06's gap.", "states": [{"charge": 2, "method": "HSE06", "net_spin_μB": 1, "structure": "One Ta lies 0.22 Å along the normal and 0.44 Å sideways from a site of Hf, with 5 Se at 2.43, 2.52, 2.56 (×2) and 2.62 Å and 4 Hf at 3.39, 3.57, 3.81 and 3.83 Å. A site of Se is empty, and around it Hf–Hf is 4.32 Å, against 3.77 Å in the perfect sheet. The two sites are 2.68 Å apart. The sheet bends by 0.2 Å across the cell.", "largest_moments_μB": ["Ta 0.46", "Hf 0.21", "Se 0.07"], "Bader_charges_e": ["Ta +1.80"], "one_electron_levels_in_the_gap_eV": {"HSE06": ["0.62: up, filled, 40% on Se, 30% on Hf, 30% on Ta", "1.28: up, empty, 50% on Hf, 38% on Se, 12% on Ta"], "r²SCAN+rVV10 with spin–orbit coupling": ["0.53: filled", "0.70: empty"]}, "charge_correction_eV": 1.76, "nearest_atoms": ["Ta -0.01 -1.31 -0.31", "Se 0.02 -3.24 -1.78", "Se 1.76 -1.89 1.38", "Se -1.78 -1.92 1.44", "Se -1.72 0.20 -1.49", "Se 1.75 0.17 -1.57", "Hf -2.15 2.57 -0.33", "Hf 2.17 2.54 -0.39", "Hf -1.86 -4.14 -0.05", "Hf 1.96 -4.27 -0.01", "Se 1.90 4.46 1.37", "Se 3.69 1.34 1.37", "Se -3.67 1.35 1.42", "Se -1.86 4.48 1.41", "Hf 3.79 -0.88 -0.16", "Hf -3.79 -0.90 -0.08", "Se 0.00 3.41 -1.63"]}, {"charge": 1, "method": "HSE06", "net_spin_μB": 2, "structure": "One Ta lies 0.24 Å along the normal and 0.47 Å sideways from a site of Hf, with 5 Se at 2.44, 2.57, 2.59 (×2) and 2.66 Å and 4 Hf at 3.30, 3.54, 3.61 and 3.80 Å. A site of Se is empty, and around it Hf–Hf is 4.31 Å, against 3.77 Å in the perfect sheet. The two sites are 2.68 Å apart. The sheet bends by 0.2 Å across the cell.", "largest_moments_μB": ["Ta 0.88", "Hf 0.28", "Hf 0.12", "Se 0.09", "Se 0.07"], "Bader_charges_e": ["Ta +1.65"], "one_electron_levels_in_the_gap_eV": {"HSE06": ["0.62: up, filled, 38% on Se, 33% on Hf, 29% on Ta", "0.72: up, filled, 38% on Se, 34% on Ta, 28% on Hf"], "r²SCAN+rVV10 with spin–orbit coupling": ["0.46: filled", "0.53: filled"]}, "charge_correction_eV": 0.46, "nearest_atoms": ["Ta 0.04 -1.32 -0.33", "Se -0.08 -3.25 -1.82", "Se -1.77 -1.92 1.40", "Se -1.76 0.19 -1.57", "Se 1.77 -1.93 1.50", "Se 1.72 0.23 -1.56", "Hf 2.12 2.56 -0.37", "Hf -2.19 2.55 -0.41", "Hf 1.80 -4.10 -0.06", "Hf -1.95 -4.23 -0.01", "Hf 3.62 -0.90 -0.07", "Se -3.70 1.37 1.38", "Se 3.62 1.38 1.41", "Se -1.92 4.47 1.35", "Hf -3.73 -0.88 -0.12", "Se 1.83 4.49 1.38", "Se -0.03 3.43 -1.66"], "next_states_found": [{"higher_by_eV": {"HSE06": 0.11}, "net_spin_μB": 0, "structure": "One Ta lies 0.24 Å along the normal and 0.47 Å sideways from a site of Hf, with 5 Se at 2.43, 2.58 (×3) and 2.64 Å and 4 Hf at 3.33, 3.54, 3.63 and 3.80 Å. A site of Se is empty, and around it Hf–Hf is 4.31 Å, against 3.77 Å in the perfect sheet. The two sites are 2.68 Å apart. The sheet bends by 0.2 Å across the cell. Its moments are opposed (a broken-symmetry state), so this isn't a true gap between multiplets."}]}, {"charge": 0, "method": "HSE06", "net_spin_μB": 3, "structure": "One Ta lies 0.18 Å along the normal and 0.50 Å sideways from a site of Hf, with 5 Se at 2.49, 2.59 (×2) and 2.65 (×2) Å and 4 Hf at 3.30 (×2) and 3.67 (×2) Å. A site of Se is empty, and around it Hf–Hf is 4.31 Å, against 3.77 Å in the perfect sheet. The two sites are 2.68 Å apart.", "largest_moments_μB": ["Ta 1.19", "Hf 0.31", "Hf 0.31", "Se 0.12", "Hf 0.11", "Hf 0.11", "Se 0.08"], "Bader_charges_e": ["Ta +1.53"], "one_electron_levels_in_the_gap_eV": {"HSE06": ["0.64: up, filled, 37% on Se, 36% on Hf, 26% on Ta", "0.71: up, filled, 37% on Se, 33% on Hf, 30% on Ta", "0.83: up, filled, 36% on Se, 32% on Hf, 32% on Ta"], "r²SCAN+rVV10 with spin–orbit coupling": ["0.44: filled", "0.53: filled", "0.58: filled"]}, "nearest_atoms": ["Ta 0.00 -1.34 -0.26", "Se 0.00 -3.26 -1.84", "Se -1.72 0.21 -1.54", "Se 1.73 0.21 -1.54", "Se -1.79 -1.93 1.52", "Se 1.79 -1.93 1.52", "Hf -2.16 2.55 -0.38", "Hf 2.16 2.55 -0.38", "Hf 1.82 -4.08 -0.06", "Hf -1.82 -4.08 -0.07", "Hf 3.64 -0.89 -0.06", "Hf -3.64 -0.89 -0.06", "Se 3.66 1.39 1.41", "Se -3.66 1.39 1.41", "Se 1.88 4.49 1.36", "Se -1.88 4.49 1.36", "Se 0.00 3.45 -1.65"], "next_states_found": [{"higher_by_eV": {"HSE06": 0.13}, "net_spin_μB": 1, "structure": "One Ta lies 0.19 Å along the normal and 0.52 Å sideways from a site of Hf, with 5 Se at 2.46, 2.58 (×2), 2.60 and 2.67 Å and 4 Hf at 3.20, 3.40, 3.60 and 3.79 Å. A site of Se is empty, and around it Hf–Hf is 4.31 Å, against 3.77 Å in the perfect sheet. The two sites are 2.68 Å apart."}]}, {"charge": -1, "method": "HSE06", "net_spin_μB": 0, "structure": "One Ta lies 0.14 Å along the normal and 0.59 Å sideways from a site of Hf, with 5 Se at 2.49, 2.58 (×2), 2.59 and 2.76 Å and 4 Hf at 3.01, 3.35, 3.46 and 3.86 Å. A site of Se is empty, and around it Hf–Hf is 4.31 Å, against 3.77 Å in the perfect sheet. The two sites are 2.68 Å apart.", "Bader_charges_e": ["Ta +1.43"], "one_electron_levels_in_the_gap_eV": {"HSE06": ["0.93: filled, 41% on Hf, 33% on Se, 26% on Ta", "0.99: filled, 43% on Hf, 35% on Se, 23% on Ta"], "r²SCAN+rVV10 with spin–orbit coupling": ["0.66 (×2): filled", "0.70 (×2): filled"]}, "charge_correction_eV": 0.41, "nearest_atoms": ["Ta 0.09 -1.37 -0.21", "Se -1.76 0.21 -1.51", "Se -0.17 -3.18 -1.89", "Se -1.84 -1.89 1.44", "Se 1.66 0.24 -1.49", "Se 1.76 -1.88 1.67", "Hf 1.67 -3.93 -0.08", "Hf 2.09 2.57 -0.33", "Hf -2.23 2.56 -0.41", "Hf -1.84 -4.10 -0.04", "Hf 3.51 -0.92 -0.02", "Hf -3.74 -0.84 -0.10", "Se -1.97 4.50 1.35", "Se -3.76 1.42 1.39", "Se 1.79 4.53 1.39", "Se 3.60 1.42 1.44", "Se -0.06 3.48 -1.64"]}], "lowest_neutral_shapes_of_the_search": [{"method": "r²SCAN+rVV10, roughly, in the small cell", "above_the_lowest_eV": 0.0, "net_spin_μB": 3, "structure": "One Ta lies 0.17 Å along the normal and 0.51 Å sideways from a site of Hf, with 5 Se at 2.48, 2.58, 2.60, 2.63 and 2.65 Å and 4 Hf at 3.23, 3.32, 3.65 and 3.74 Å. A site of Se is empty, and around it Hf–Hf is 4.29 Å, against 3.75 Å in the perfect sheet. The two sites are 2.67 Å apart."}, {"method": "r²SCAN+rVV10, roughly, in the small cell", "above_the_lowest_eV": 0.57, "net_spin_μB": 1, "structure": "One Ta lies 0.24 Å sideways from a site of Hf, with 5 Se at 2.60, 2.63 (×3) and 2.73 Å and 6 Hf at 3.42, 3.51, 3.75 (×2), 3.88 and 3.90 Å. A site of Se is empty, and around it Hf–Hf is 3.67 Å, against 3.75 Å in the perfect sheet. The two sites are 2.67 Å apart."}], "run_times": ["r²SCAN+rVV10 single point in our DFT code (36 atoms): 17 s on 4 vCPUs (AMD EPYC).", "r²SCAN+rVV10 rough relaxations of the search, up to eight in turn, in our DFT code, 16 runs (35 atoms): 73 to 2,568 s each on 4 vCPUs (AMD EPYC 9755).", "relaxations with a learned potential, and not DFT (35 atoms): 5 s on one shared H100.", "r²SCAN+rVV10 single point in our DFT code, 6 runs (107 to 108 atoms): 53 to 424 s each on 16 vCPUs (AMD EPYC, AMD EPYC 9755, Intel Xeon 6975P-C).", "r²SCAN+rVV10 relaxation in our DFT code, 14 runs (107 atoms): 271 to 1,080 s each on 16 vCPUs (AMD EPYC 9755, Intel Xeon 6975P-C).", "HSE06 single point in our DFT code (108 atoms): 14 s on one H200.", "HSE06 relaxation in our DFT code, 13 runs (107 atoms): 21 to 47 s each on one H100.", "HSE06 search for a lower electronic state in our DFT code, 4 runs (107 atoms): 47 to 247 s each on one H100.", "r²SCAN+rVV10 search for a lower electronic state in our DFT code, 5 runs (107 atoms): 649 to 2,658 s each on 16 vCPUs (AMD EPYC 9755).", "screened hybrid single point in our DFT code (108 atoms): 35 s on one H200.", "screened hybrid single point with a search for a lower electronic state in our DFT code, 4 runs (107 atoms): 74 to 163 s each on one H100.", "rev-vdW-DF2 single point in our DFT code (108 atoms): 38 s on 16 vCPUs (AMD EPYC).", "rev-vdW-DF2 relaxation with a search for a lower electronic state in our DFT code, 4 runs (107 atoms): 253 to 674 s each on 16 vCPUs (AMD EPYC 9755).", "r²SCAN+rVV10 spin–orbit single point in our DFT code (108 atoms): 21 s on one H100.", "r²SCAN+rVV10 spin–orbit single point with a search for a lower electronic state in our DFT code, 4 runs (107 atoms): 31 to 61 s each on one H100."]}